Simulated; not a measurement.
{"formula": "Hf3Se", "space_group": "Cmcm", "property": "electric field gradients and quadrupole couplings", "method": {"name": "r²SCAN", "program": "dft", "known_error": "In our tests on 74 crystals, 83 quadrupole couplings of various elements lay typically 10% from the measured ones, and within 25% four times in five, though small ones can be far off."}, "notes": ["The gradients are for atoms at rest. Vzz is the tensor's principal value of largest size. A coupling is the size of eQVzz/h, for the isotope's tabulated quadrupole moment Q (Stone, IAEA, INDC(NDS)-0833, 2021). A site's number counts its element's sites in the structure's order.", "Spin–orbit coupling is left out, which can move the gradients at and beside Hf. In our tests it moved some heavy elements' by next to nothing, and Bi's in Bi₂Se₃ by over half."], "caution": "Some of these results are doubtful; see the notes after them.", "structure": {"cell": {"a": 3.565, "b": 10.227, "c": 8.774}, "sites": [["Hf", "4c", 0, 0.0608, 0.25], ["Hf", "8f", 0, 0.3658, 0.0396], ["Se", "4c", 0, 0.7759, 0.25]], "relaxed_in": "r²SCAN", "starting_structure": "a calculated one from the Alexandria database"}, "values": {"sites": {"Hf1": {"Vzz_1e21_V_per_m2": 29.4, "asymmetry": 0.44, "Vzz_axis": "along b (towards a neighbouring Se)", "isotope": "177Hf", "quadrupole_coupling_size_MHz": 2394, "highest_NQR_line_MHz": 503}, "Hf2": {"Vzz_1e21_V_per_m2": 6.81, "asymmetry": 0.15, "Vzz_axis": "at 44° to its shortest bond (to Se)", "isotope": "177Hf", "quadrupole_coupling_size_MHz": 555, "highest_NQR_line_MHz": 119}, "Se": {"Vzz_1e21_V_per_m2": -5.85, "asymmetry": 0.59}}}, "ground_state": {"method": "r²SCAN", "program": "dft", "energy_above_hull_meV_per_atom": 64, "magnetic_order": "none"}, "notes_on_the_results": {"notes": ["At Se, a coarser mesh of k-points may change the gradient by up to a quarter, or by 0.04 × 10²¹ V/m² where it is small."]}, "run_times": {"this_property": ["r²SCAN single point with electric field gradients, 2 runs (8 atoms): 23 s (1,176 k-points) and 30 s (2,520 k-points) on 16 vCPUs (AMD EPYC)."]}}